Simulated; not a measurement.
{"material": "amorphous SiO₂/largely crystalline HfO₂ with an oxide layer of Ge, at 10.9×10¹⁴ cations/cm²", "family": "thinner and thicker dipole layers between amorphous silica and largely crystalline hafnia", "design": {"dopant": "Ge", "codopant": null, "share": 50, "cations": 12}, "added_cations_1e14_per_cm2": {"Ge": 10.88}, "method": "Learned potentials made this structure. NEP89 quenched the two films, and PET-MAD relaxed them, and then, with every mass set to 25 u, melted the middle of the stack at 5000 K, held it at 3200 K for 4.5 ps, cooled it to 1400 K in 9 ps and then to 100 K, and relaxed it. r²SCAN at 500 eV (PAW, Γ point, dipole correction) then relaxed it for up to 12 steps, towards 0.12 eV/Å. Atoms tagged 0 stayed where the potentials put them, and those tagged 2 moved as one body. The undoped stacks' and crystalline oxides' values were calculated beforehand in the DFT code, with the same PAW files. A threshold shift is the vacuum step of a blank, which is the same stack with a layer of HfO₂, less this stack's. The blank's layer has as many cations as this one. What HSE06 adds to the blank is taken from a blank with eight. No cell was tested for whether bonds still join the silica to the hafnia.", "check_against_measurements": "At this dose the method failed its check. With La, Al and Y, mean shifts from the blank were 0.37 V off, where predicting no shift gives 0.29, though the three came out in the measured order. From the stack with no layer, which wasn't the check's zero, they were 0.20 V off. The measured values were interpolated or scaled from other doses, and the other elements and quantities are unchecked at this one. No measured shift was compared for Ge.", "limits": "There is no silicon channel, gate metal or fixed charge, and the layer was put at the interface by hand. The potentials have no explicit long-range electrostatics. PET-MAD's energies favour large dipoles more than r²SCAN's do, so it probably exaggerates differences between layers. The slab's free faces can set its gap. The melt's height is fixed by an assumed volume for each oxide, which the added thickness mostly repeats.", "note": "This is one small glass. Its step scatters from glass to glass by 0.6 to 1.2 V, depending on the layer, so only the mean of many is a prediction. A state's shares are as the DFT code divides it among the atoms, and another division would give other shares.", "zero_of_the_shifts": "The blank only adds HfO₂ to HfO₂, which should shift nothing, yet its vacuum step lies 0.41 ± 0.05 V from that of the stack with no layer, for an unknown cause. So the zero of these shifts is unsure by about that much, and those from the blank were mostly more negative than the measured ones. This layer's mean shift is negative from the blank and positive from the stack with no layer, so the calculation doesn't show which way it moves a threshold.", "threshold_shift_of_all_cells_V": {"mean": -0.323, "standard_error": 0.074, "cells": 127, "mean_from_the_stack_with_no_layer": 0.088}, "r2SCAN": {"vacuum_step_hafnia_less_silica_eV": -1.614, "slab_gap_eV": 3.666, "highest_filled_state_shares": {"Si": 0.0, "O": 0.95, "Hf": 0.04, "Ge": 0.01}, "lowest_empty_state_shares": {"Si": 0.03, "O": 0.6, "Hf": 0.04, "Ge": 0.33}, "threshold_shift_V": 0.111, "largest_force_left_eV_per_angstrom": 0.11, "dopants": {"Ge": {"effective_coordination_number": 3.98, "oxygen_bond_angstrom": 1.756, "share_of_its_oxygens_on_Si": 0.38, "share_of_its_oxygens_on_Hf": 0.35}}, "Si_O_Si_bridges": 41, "oxygens_on_one_Si": 14, "O_O_bonds": 0}, "structure_from_the_learned_potentials": {"cell_angstrom": [10.5, 10.5, 31.0], "elements": "Si O O Si O O Si O O O O O O O O O O O Si Si O Si O O O O Si Si O O Si O O Si Si O Si O Si Si O O O O Si Si O O O O O O O Si Si O O O Si Si Si O O Si O O O Si O O O Si O O O O Hf O O O O Hf O O O O Hf O O O O O O Hf O Hf O O Hf O O O O Hf Hf Hf Hf Hf O Hf Hf Hf Hf O Hf Hf Hf O Hf O O O O Hf O Hf O O O O O O O O O O Hf O O Hf O Hf O O Ge O O Ge O O O Ge O Ge O O O O O Ge Ge Ge O O O Ge O O Ge O O O O O O Ge O Ge O Ge", "tags": "001001101000110110010000100110111011001001111000011011011100100101110101111211211112112222121222212212221121211121221122111221112212122211222112111111111111111111111111111111111111", "positions_angstrom": [[9.808, 4.388, 6.288], [6.827, 3.411, 8.081], [0.933, 0.023, 13.632], [0.954, 9.727, 6.735], [6.502, 7.398, 5.739], [6.76, 8.338, 11.946], [2.93, 4.469, 9.435], [2.878, 5.903, 8.643], [8.524, 7.691, 10.03], [0.759, 0.532, 5.749], [5.803, 4.938, 6.291], [9.678, 7.114, 7.743], [3.503, 9.311, 16.646], [5.616, 0.946, 12.846], [9.866, 4.404, 7.902], [2.98, 8.393, 9.316], [9.412, 3.021, 10.124], [4.779, 7.23, 7.576], [6.358, 0.833, 6.723], [9.332, 1.602, 10.881], [8.28, 4.0, 5.893], [10.03, 7.358, 6.18], [0.396, 3.266, 5.795], [7.738, 0.859, 7.622], [6.354, 4.596, 10.321], [0.888, 8.255, 6.054], [6.811, 3.658, 6.485], [0.555, 10.335, 12.084], [3.589, 0.602, 14.459], [4.859, 0.7, 7.439], [10.387, 4.127, 9.415], [4.549, 9.578, 10.994], [6.554, 3.236, 12.579], [3.263, 0.778, 7.873], [5.838, 3.394, 9.364], [3.126, 4.8, 11.002], [3.914, 7.117, 8.919], [10.159, 9.804, 7.757], [6.538, 1.816, 11.831], [6.037, 6.415, 6.934], [4.265, 3.652, 8.9], [0.202, 5.072, 13.196], [5.999, 2.034, 10.292], [9.565, 9.66, 11.963], [5.178, 8.151, 11.479], [0.844, 1.93, 6.6], [7.196, 6.24, 8.093], [6.655, 10.052, 5.742], [10.175, 5.834, 5.613], [3.704, 2.71, 12.714], [10.25, 5.335, 10.525], [2.39, 1.992, 7.163], [1.798, 9.681, 11.28], [4.512, 1.738, 13.761], [7.415, 8.677, 6.136], [0.277, 1.344, 11.532], [1.479, 3.757, 9.274], [3.137, 0.64, 9.487], [9.21, 0.554, 8.269], [8.287, 7.394, 8.511], [9.702, 5.636, 12.034], [6.299, 2.237, 5.878], [8.869, 8.301, 5.492], [3.09, 9.706, 10.276], [10.222, 1.77, 7.799], [8.14, 5.204, 12.178], [8.09, 1.412, 11.89], [6.665, 4.681, 11.903], [7.6, 8.695, 7.778], [9.009, 0.429, 9.818], [2.43, 9.941, 7.403], [0.12, 0.396, 14.976], [6.137, 9.556, 21.881], [8.704, 4.106, 15.926], [6.02, 4.63, 21.963], [6.21, 9.042, 25.497], [2.982, 2.737, 18.784], [7.831, 9.177, 17.238], [2.712, 9.045, 25.499], [9.813, 10.465, 21.886], [9.436, 7.792, 21.485], [8.127, 9.359, 21.38], [2.898, 2.064, 20.785], [4.457, 6.64, 23.494], [9.438, 6.392, 17.889], [2.842, 7.522, 21.555], [4.455, 2.642, 25.071], [9.708, 6.603, 25.456], [0.959, 9.364, 23.686], [2.709, 3.79, 25.508], [1.076, 9.551, 20.15], [6.206, 1.349, 25.442], [8.947, 1.917, 17.779], [2.709, 10.479, 23.965], [0.951, 1.394, 23.486], [6.211, 10.48, 23.969], [4.455, 1.389, 23.485], [1.233, 0.315, 16.163], [9.71, 10.484, 23.972], [9.71, 9.047, 25.503], [9.511, 6.714, 15.116], [4.46, 9.362, 23.68], [7.959, 1.393, 23.489], [4.46, 7.896, 25.075], [1.173, 0.866, 21.048], [7.779, 3.746, 21.515], [0.956, 2.642, 25.076], [1.014, 4.508, 21.072], [6.204, 3.79, 25.498], [0.947, 8.102, 21.405], [6.58, 9.252, 18.728], [1.072, 5.726, 18.072], [7.962, 7.896, 25.076], [2.465, 7.132, 18.078], [6.207, 5.23, 23.975], [2.707, 5.231, 23.981], [4.526, 3.141, 21.621], [0.613, 6.468, 20.122], [0.959, 7.898, 25.081], [9.707, 1.351, 25.446], [3.616, 1.59, 17.091], [1.016, 1.678, 18.972], [7.505, 7.878, 19.953], [9.709, 5.233, 23.982], [7.962, 6.642, 23.494], [8.908, 6.36, 19.99], [6.315, 2.196, 21.292], [7.608, 4.953, 19.978], [7.96, 4.116, 23.688], [7.963, 9.365, 23.683], [2.813, 4.56, 21.916], [2.709, 6.603, 25.452], [4.434, 6.957, 15.34], [2.705, 1.348, 25.436], [0.958, 4.117, 23.694], [6.212, 6.6, 25.446], [6.641, 1.927, 19.187], [4.407, 8.854, 19.511], [4.454, 4.113, 23.683], [7.957, 2.644, 25.076], [9.706, 3.793, 25.508], [4.187, 8.894, 21.523], [9.564, 5.029, 21.789], [0.955, 6.644, 23.498], [0.582, 6.064, 14.63], [1.021, 5.283, 16.151], [4.97, 7.103, 10.218], [5.978, 7.536, 15.854], [10.217, 4.317, 19.041], [8.474, 2.442, 20.109], [5.655, 0.451, 18.407], [8.512, 8.316, 11.636], [1.709, 7.422, 14.338], [8.639, 2.376, 16.113], [4.819, 3.061, 19.565], [5.074, 2.762, 14.894], [0.235, 2.695, 21.092], [3.713, 4.044, 17.273], [9.607, 7.206, 12.4], [3.747, 8.231, 17.98], [3.365, 6.951, 13.982], [4.893, 2.999, 16.602], [7.42, 1.157, 15.589], [6.994, 6.166, 16.128], [5.377, 5.386, 12.608], [3.853, 4.437, 12.522], [9.448, 9.774, 15.089], [5.45, 7.808, 17.546], [9.955, 2.582, 19.145], [7.73, 0.018, 19.825], [6.436, 2.942, 17.38], [6.587, 8.905, 14.925], [2.803, 10.271, 21.91], [9.977, 1.885, 15.051], [2.974, 5.246, 13.768], [8.682, 5.811, 16.356], [2.126, 4.443, 19.274], [7.826, 9.944, 15.689], [4.158, 7.798, 12.705], [2.955, 0.33, 16.061]]}, "structure_after_r2SCAN": {"cell_angstrom": [10.5, 10.5, 31.0], "elements": "Si O O Si O O Si O O O O O O O O O O O Si Si O Si O O O O Si Si O O Si O O Si Si O Si O Si Si O O O O Si Si O O O O O O O Si Si O O O Si Si Si O O Si O O O Si O O O Si O O O O Hf O O O O Hf O O O O Hf O O O O O O Hf O Hf O O Hf O O O O Hf Hf Hf Hf Hf O Hf Hf Hf Hf O Hf Hf Hf O Hf O O O O Hf O Hf O O O O O O O O O O Hf O O Hf O Hf O O Ge O O Ge O O O Ge O Ge O O O O O Ge Ge Ge O O O Ge O O Ge O O O O O O Ge O Ge O Ge", "tags": "001001101000110110010000100110111011001001111000011011011100100101110101111211211112112222121222212212221121211121221122111221112212122211222112111111111111111111111111111111111111", "positions_angstrom": [[9.808, 4.388, 6.288], [6.827, 3.411, 8.081], [0.956, -0.025, 13.648], [0.954, 9.727, 6.735], [6.502, 7.398, 5.739], [6.758, 8.31, 11.941], [2.935, 4.47, 9.446], [2.878, 5.903, 8.643], [8.525, 7.673, 10.035], [0.759, 0.532, 5.749], [5.803, 4.938, 6.291], [9.678, 7.114, 7.743], [3.594, 9.281, 16.743], [5.656, 0.943, 12.866], [9.866, 4.404, 7.902], [2.986, 8.398, 9.313], [9.436, 3.014, 10.122], [4.779, 7.23, 7.576], [6.358, 0.833, 6.723], [9.352, 1.601, 10.888], [8.28, 4.0, 5.893], [10.03, 7.358, 6.18], [0.396, 3.266, 5.795], [7.738, 0.859, 7.622], [6.361, 4.589, 10.328], [0.888, 8.255, 6.054], [6.811, 3.658, 6.485], [0.559, 10.321, 12.102], [3.683, 0.565, 14.528], [4.859, 0.7, 7.439], [10.396, 4.134, 9.417], [4.547, 9.567, 11.006], [6.576, 3.238, 12.585], [3.263, 0.778, 7.873], [5.839, 3.396, 9.369], [3.144, 4.759, 11.019], [3.914, 7.117, 8.919], [10.159, 9.804, 7.757], [6.554, 1.819, 11.84], [6.037, 6.415, 6.934], [4.265, 3.652, 8.9], [0.227, 5.068, 13.212], [6.001, 2.041, 10.302], [9.57, 9.644, 11.968], [5.172, 8.136, 11.489], [0.844, 1.93, 6.6], [7.196, 6.24, 8.093], [6.655, 10.052, 5.742], [10.175, 5.834, 5.613], [3.745, 2.697, 12.804], [10.266, 5.333, 10.536], [2.39, 1.992, 7.163], [1.793, 9.686, 11.268], [4.579, 1.718, 13.825], [7.415, 8.677, 6.136], [0.281, 1.337, 11.568], [1.485, 3.76, 9.272], [3.145, 0.635, 9.486], [9.21, 0.554, 8.269], [8.287, 7.394, 8.511], [9.725, 5.63, 12.054], [6.299, 2.237, 5.878], [8.869, 8.301, 5.492], [3.093, 9.704, 10.283], [10.222, 1.77, 7.799], [8.159, 5.201, 12.171], [8.105, 1.417, 11.887], [6.682, 4.682, 11.91], [7.6, 8.695, 7.778], [9.031, 0.431, 9.82], [2.43, 9.941, 7.403], [0.182, 0.322, 15.024], [6.196, 9.494, 21.953], [8.767, 4.027, 15.995], [6.073, 4.573, 22.045], [6.267, 8.953, 25.572], [3.073, 2.691, 18.857], [7.867, 9.111, 17.324], [2.769, 8.956, 25.574], [9.9, 10.377, 21.954], [9.508, 7.734, 21.558], [8.189, 9.298, 21.448], [2.998, 1.964, 20.852], [4.514, 6.551, 23.57], [9.49, 6.333, 17.929], [2.862, 7.416, 21.604], [4.512, 2.553, 25.146], [9.766, 6.514, 25.531], [1.016, 9.275, 23.761], [2.766, 3.701, 25.584], [1.129, 9.494, 20.17], [6.263, 1.26, 25.517], [9.086, 1.838, 17.831], [2.766, 10.39, 24.041], [1.008, 1.305, 23.561], [6.268, 10.391, 24.044], [4.512, 1.3, 23.561], [1.317, 0.233, 16.185], [9.767, 10.395, 24.047], [9.767, 8.958, 25.579], [9.54, 6.634, 15.154], [4.517, 9.273, 23.755], [8.016, 1.304, 23.565], [4.518, 7.807, 25.151], [1.261, 0.795, 21.081], [7.846, 3.72, 21.582], [1.013, 2.553, 25.151], [1.081, 4.462, 21.127], [6.261, 3.702, 25.574], [1.002, 8.078, 21.47], [6.621, 9.191, 18.818], [1.132, 5.684, 18.134], [8.019, 7.807, 25.152], [2.517, 7.096, 18.125], [6.264, 5.141, 24.05], [2.764, 5.142, 24.057], [4.598, 3.06, 21.711], [0.675, 6.424, 20.173], [1.016, 7.809, 25.156], [9.764, 1.262, 25.522], [3.689, 1.549, 17.15], [1.108, 1.64, 19.025], [7.581, 7.836, 20.021], [9.766, 5.144, 24.058], [8.019, 6.553, 23.569], [8.979, 6.317, 20.054], [6.394, 2.149, 21.405], [7.658, 4.942, 20.069], [8.017, 4.027, 23.764], [8.02, 9.276, 23.759], [2.873, 4.474, 21.984], [2.766, 6.514, 25.527], [4.489, 6.928, 15.355], [2.762, 1.26, 25.512], [1.015, 4.028, 23.769], [6.269, 6.511, 25.522], [6.693, 1.848, 19.3], [4.488, 8.736, 19.62], [4.511, 4.024, 23.759], [8.014, 2.555, 25.151], [9.763, 3.704, 25.583], [4.252, 8.738, 21.642], [9.632, 4.964, 21.86], [1.012, 6.556, 23.573], [0.623, 6.019, 14.674], [1.082, 5.25, 16.197], [4.959, 7.095, 10.22], [6.035, 7.47, 15.91], [10.276, 4.279, 19.115], [8.544, 2.42, 20.166], [5.667, 0.385, 18.546], [8.515, 8.295, 11.645], [1.737, 7.388, 14.373], [8.709, 2.297, 16.185], [4.9, 3.012, 19.661], [5.177, 2.718, 14.962], [0.34, 2.636, 21.145], [3.829, 4.008, 17.355], [9.615, 7.2, 12.415], [3.814, 8.18, 18.064], [3.4, 6.93, 14.017], [4.987, 2.944, 16.673], [7.488, 1.069, 15.686], [7.036, 6.085, 16.185], [5.392, 5.38, 12.61], [3.879, 4.413, 12.544], [9.531, 9.685, 15.18], [5.505, 7.752, 17.597], [10.034, 2.537, 19.208], [7.781, -0.03, 19.908], [6.52, 2.83, 17.466], [6.67, 8.831, 14.989], [2.853, 10.132, 21.975], [10.035, 1.807, 15.108], [3.004, 5.228, 13.784], [8.728, 5.734, 16.411], [2.192, 4.383, 19.324], [7.906, 9.858, 15.768], [4.154, 7.783, 12.715], [3.037, 0.283, 16.123]]}, "run_times": ["melt and quench of 2 cells with the learned potential PET-MAD, 64 runs (180 atoms): 3,212 to 9,440 s each on 4 vCPUs (AMD EPYC, Intel Xeon).", "r²SCAN relaxation, 128 runs (180 atoms): 86 to 940 s each on 16 vCPUs (AMD EPYC, Intel Xeon).", "HSE06 single point, 4 runs (180 atoms): 495 to 1,134 s each on 16 vCPUs (AMD EPYC)."]}